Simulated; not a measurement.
{"formula": "NaBiPaS4", "space_group": "Imma", "property": "magnetic ground state among collinear orders", "method": {"name": "r²SCAN+rVV10", "program": "dft", "known_error": "On compounds of Ce, Yb and the actinides in our tests, it told rightly whether a magnet has a net moment or is an antiferromagnet in 29 of 41, and gave moments to 30 of 43 that have no magnetic order. Its competing phases and elements may have used any of our builds. Put on one zero, their energies agreed within 0.13 meV per atom in nine of ten, but about one magnetic run in fifty ended in another state."}, "notes": ["The moments are spins alone, and a site's is that within a sphere whose radius is about 0.4 of its atom's shortest bond.", "The values with spin–orbit coupling rest on a further run, with no atom moved and the spins started along c. All the others leave it out.", "Few compounds of Pa have been made, so a missing competing phase is likelier than usual.", "A partly filled 5f shell has several states in r²SCAN, and a calculation can end in one that is up to 0.1 eV per atom above the lowest, with another gap and another ranking of the magnetic orders.", "The moments on protactinium are the spins alone, without the orbital moment, which opposes the spin and is usually as large or larger. The real moments on protactinium, and their order, may be quite different, or they may vanish.", "r²SCAN puts the filled 5f levels of protactinium too high and the empty ones too low, so the real gap may be much wider than r²SCAN's.", "The ground state's two gaps alone don't show whether spin–orbit coupling has inverted the bands.", "With spin–orbit coupling a gap in r²SCAN+rVV10 is usually too narrow, unless the bands are inverted, so it needn't be nearer the real one than the gap without."], "caution": "Some of these results are doubtful; see the notes after them.", "structure": {"cell": {"a": 8.31, "b": 8.141, "c": 11.593}, "sites": [["Na", "4e", 0, 0.25, 0.622], ["Bi", "4a", 0, 0, 0], ["Pa", "4c", 0.25, 0.25, 0.25], ["S", "8h", 0, 0.0267, 0.2427], ["S", "8i", 0.2331, 0.25, 0.0154]], "relaxed_in": "r²SCAN+rVV10", "starting_structure": "a calculated one from the Alexandria database"}, "values": {"magnetic_order": "antiferromagnetic", "kind_of_order_is_decided_in_this_method": false, "net_moment_μB_per_formula_unit": 0.0, "site_moments_μB": {"Pa": [0.93, -0.93]}, "with_spin_orbit": {"sizes_of_spin_moments_μB": {"Pa": 0.83}}, "without_it_on_the_same_k_points": {"sizes_of_spin_moments_μB": {"Pa": 0.93}}, "list_of_orders": [{"order": "the ground state's order (spins opposed in all of the Pa–Pa pairs at 4.15 Å and none at 7.08 Å)", "energy_meV_per_magnetic_atom": -0.9}, {"order": "spins opposed in all of the Pa–Pa pairs at 4.15 Å and half at 7.08 Å", "energy_meV_per_magnetic_atom": -0.7}, {"order": "spins opposed in all of the Pa–Pa pairs at 4.15 Å and all at 7.08 Å", "energy_meV_per_magnetic_atom": -0.5}, {"order": "spins opposed in half of the Pa–Pa pairs at 4.15 Å and half at 7.08 Å", "energy_meV_per_magnetic_atom": -0.5}, {"order": "parallel spins", "energy_meV_per_magnetic_atom": 0}]}, "ground_state": {"method": "r²SCAN+rVV10", "program": "dft", "energy_above_hull_meV_per_atom": 80}, "notes_on_the_results": {"notes": ["By their coarse meshes of k-points, the list's energies can be several meV off.", "The lowest orders that were compared lie within 1 meV per magnetic atom of each other, so in this method the crystal would order only below about 10 K, if at all, unless other pairs of spins couple more strongly.", "The magnetic order is undecided, since the lowest states are too close to rank with confidence. One of them has a net moment of 1.0 μB per formula unit, and the values are for another. Spins are opposed in all of the Pa–Pa pairs at 4.15 Å. The spins form alternating (100) layers, 4.2 Å apart.", "This is the lowest state found from eight collinear starts. The list's distances and energies, per Pa, are from rougher runs with fewer k-points, on the structure relaxed from parallel spins. With the full k-points, and relaxed only where that promised a gain, this state lies 0.9 meV per Pa below parallel spins. Relaxing this order promised next to no gain, so its structure is the one to which the parallel start relaxed. The gap depends on the order: in r²SCAN+rVV10 and on the same k-points, another state, with a net moment of 1.0 μB per formula unit, has a gap that is 0.22 eV narrower. The list leaves out further states, from 0.0 up."]}}